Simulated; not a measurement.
{"defect": "a vacancy of O", "place": "7.3 Å from the electrode's outer plane at interface 2, in the monoclinic HfO₂", "stack": "monoclinic HfO₂(010) between W(110) electrodes with 5.6 more O per nm²", "series": ["A vacancy of O (3-fold in the interior), in a stack of monoclinic HfO₂(010) between W(110) electrodes with 5.6 more O per nm², by its depth"], "model": "The clean cell has 255 atoms and an area of 107 Å², with sides of 10.6 and 10.2 Å. It repeats the electrode and the oxide with no vacuum, so it's a shorted capacitor with two interfaces, whose outer planes of metal are 21.5 Å apart. The electrode is 5 atomic planes of bcc W(110). It's strained by +1.9% and −1.6% in the plane, to fit the oxide, which has r²SCAN's lattice. The oxide has 6 O atoms beyond its formula for each interface. From interface 1 to 2, its planes of 8 cations have 14, 16, 16, 16, 16, 16, 16 and 14 O atoms before, between and after them. The learned potential PET-MAD annealed its faces from 2200 K, with springs that kept the electrode whole and the layers from mixing. r²SCAN took the lowest of 3 such stacks, tried 28 local disturbances on it (none of the last round lowered it by over 0.06 eV), and relaxed its atoms and period. It is one model, and a real interface has many structures.", "method": "Plane-wave PAW DFT, with waves that fade out about a cutoff of 510 eV and end at 561, a shifted 2×2×1 k-mesh and 0.2 eV of Gaussian smearing, extrapolated to none. The meta-GGA r²SCAN and the screened hybrid HSE06 each relaxed all the atoms, and the meta-GGA LAK is a single point on r²SCAN's structures. Each functional's last run had a search for lower electronic states, and a free spin unless a note says otherwise. A hybrid gives the oxide the widest gap of these, and is the least suited to the metal. The learned potential PET-MAD relaxed 9 starts at this site. r²SCAN relaxed 2 of the resulting forms and the unrelaxed site, and then the lowest with its ions moved as for a higher and a lower charge. HSE06 began from r²SCAN's lowest, from any near rival of another charge, from the unrelaxed site, and with those moves if a level lay near the Fermi level. Before r²SCAN's lowest form was chosen, another learned potential relaxed 64 distortions of the best so far, which gave no new form to try. The lattice is the clean stack's. Every formation energy includes r²SCAN's step to a 4×4×1 mesh, which is −0.02 eV. The oxide's band edges are its bulk's in the same functional, lined up by the potential at its inner atoms. The cell is neutral, so any charge on the defect comes from the electrodes, whose Fermi level sets it. Every value is for this cell's 9.4 × 10¹³ defects per cm², with no correction to a lone defect. Inside the oxide that density favours smaller charges, lowers a positive defect's levels and raises a negative one's. No value has vibrations or temperature.", "known_errors": "Against 10 measured barriers for electrons, in stacks with stoichiometric interfaces, HSE06 was 1.34 eV off on average (42% of their size), mostly too low. That failed our check, as it did no better between like cases than predicting no change. Against 8 measured barriers for electrons, in stacks with oxidised interfaces, HSE06 was 0.80 eV off on average (25% of their size), mostly too low. That failed our check, as it did no better between like cases than predicting no change. A defect's shift of the barrier had the measured sign in 9 of 9 cases in HSE06, as a median over sites, though 7 of those medians were under 0.1 eV. No formation energy or size of a shift was checked. Where this model's barriers differ from a real gate's, a defect inside the oxide can take another charge there, and its energy differs by about its charge times that. In r²SCAN, doubling the cell's area (at one k-point) lowered the formation energies of charged defects inside the oxide by 0.07 to 0.21 eV in HfO₂ (four cases, averaging 3.5% of their mean size) and by 0.4 to 0.5 eV in SiO₂ (three, 23%). It moved two in amorphous Al₂O₃ by −0.1 and +0.7 eV, the second of which had rebuilt the small cell's glass, and two at an interface by up to 0.06 eV. A harder search, from other random starts, agreed within 0.02 eV in 22 of 23 sampled cases, and lowered one O vacancy in a glass by 1.4 eV (23%). Both used only PET-MAD. Further starts from another learned potential lowered 5 of 50 cases by over 0.1 eV, by a median of 0.4 eV (19%) and up to 4.8, and the method says whether this case had those. No search annealed, so a lower form can still be missed, above all in a glass.", "notes": ["In HSE06 charge 0 is only 0.10 eV higher.", "In LAK charge 0 is only 0.03 eV higher.", "In r²SCAN charge 0 is only 0.09 eV higher."], "conventions": "A formation energy exchanges atoms with O₂ molecules. Edges and peaks count from the Fermi level, and the near atoms' places from the defect, with z rising through the oxide from interface 1 to 2. The barrier runs from the Fermi level to the oxide's conduction edge, and HSE06's is for its own relaxed stack. The bands' shift fades towards a far electrode because the two are shorted. A peak is one in the density of Kohn–Sham states on the oxide's atoms near the defect, between −5 and +2.8 eV, and isn't a charge transition level. An orbital of both spins that lay wholly on those atoms would count as two states. The defect's charge state counts from the clean site, and is inferred from the count of electrons, the spin and the electrode's gain of Bader electrons, where those agree. Other charge states are given if they were found within 0.7 eV in r²SCAN, or 0.35 in HSE06. The electrode's gain is a tenth to four fifths of the charge, since the oxide's polarisation offsets part of it, and its outer layer can take part. The energy of moving this site's O atom elsewhere is the vacancy's formation energy plus that of the O in its new place, in a separate cell with r²SCAN's structure, so the two don't interact. A negative scavenging energy means that the electrode's interior would take it. An O that is added at the interface often takes another's site and pushes that one along it or into the oxide, so its energy depends on this model's structure.", "the_site_in_the_clean_stack_in_r²SCAN": [{"atom": "O188", "bonds_angstrom": ["Hf 2.03", "Hf 2.05", "Hf 2.14"], "bader_charge": -1.34}], "formation_energy_eV": {"HSE06": 6.42, "LAK": 6.66, "r²SCAN": 6.71}, "inferred_charge_state": {"HSE06": "+1", "LAK": "+1", "r²SCAN": "+1"}, "other_charge_states_found_eV_higher": {"HSE06": {"0": 0.1}, "LAK": {"0": 0.03}, "r²SCAN": {"0": 0.09}}, "scavenging_energies_eV": {"between the electrode's inner atoms": {"HSE06": 6.98, "LAK": 7.32, "r²SCAN": 6.88}}, "moving_its_O_to_the_nearer_interface_eV": {"HSE06": 2.76, "LAK": 2.82, "r²SCAN": 2.84}, "electron_barrier_of_the_clean_interface_eV": {"HSE06": 1.92, "LAK": 1.65, "r²SCAN": 1.51}, "agreement_of_the_functionals": {"formation_energy": "the same sign in all, with a spread of 0.29 eV, or 4% of its mean size"}, "relaxed_structure": {"HSE06": {"bonds_angstrom": {"Hf204": {"O212": 2.01, "O220": 2.1, "O217": 2.12, "O200": 2.13, "O194": 2.14, "O199": 2.15}, "Hf180": {"O164": 2.05, "O171": 2.09, "O177": 2.1, "O192": 2.11, "O174": 2.18, "O197": 2.22}, "Hf185": {"O201": 2.0, "O177": 2.05, "O173": 2.09, "O199": 2.09, "O195": 2.22, "O169": 2.25}}, "distances_across_the_vacancy_angstrom": {"Hf180–Hf185": {"now": 3.44, "clean": 3.32}, "Hf204–Hf185": {"now": 3.52, "clean": 3.38}, "Hf204–Hf180": {"now": 4.07, "clean": 3.9}}, "largest_move_of_a_host_atom_angstrom": {"within 5 Å": 0.18, "beyond": 0.08}, "near_atoms_angstrom": {"Hf204": [-0.95, 1.13, 1.53], "Hf180": [-0.04, -1.82, -1.12], "Hf185": [1.77, 1.09, -0.71], "O199": [0.48, 2.29, 0.42], "O177": [1.61, -0.67, -1.75], "O200": [-2.5, -0.02, 0.63], "O201": [2.56, -0.01, 0.76], "O164": [-0.98, -0.65, -2.5], "O212": [-1.03, -0.58, 2.58], "O192": [-1.28, -2.61, 0.39], "O197": [1.32, -2.61, 0.45], "O169": [0.35, 1.93, -2.23], "O194": [-2.15, 2.47, 0.37], "O217": [0.4, 1.93, 2.94], "Hf182": [-0.87, 3.33, -1.1], "Hf209": [2.54, -1.71, 1.99], "O225": [1.49, -0.61, 3.29], "O171": [1.17, -3.13, -2.21], "O195": [3.14, 2.46, 0.35], "O174": [-1.46, -3.12, -2.15], "O173": [3.01, 1.94, -2.16], "O220": [-2.22, 1.92, 3.01]}}, "r²SCAN": {"bonds_angstrom": {"Hf204": {"O212": 2.01, "O220": 2.1, "O217": 2.12, "O200": 2.13, "O194": 2.14, "O199": 2.15}, "Hf180": {"O164": 2.04, "O171": 2.1, "O177": 2.11, "O192": 2.11, "O174": 2.18, "O197": 2.21}, "Hf185": {"O201": 2.0, "O177": 2.05, "O173": 2.09, "O199": 2.1, "O195": 2.22, "O169": 2.24}}, "distances_across_the_vacancy_angstrom": {"Hf180–Hf185": {"now": 3.45, "clean": 3.33}, "Hf204–Hf185": {"now": 3.51, "clean": 3.38}, "Hf204–Hf180": {"now": 4.05, "clean": 3.9}}, "largest_move_of_a_host_atom_angstrom": {"within 5 Å": 0.19, "beyond": 0.08}}}, "other_minima_without_the_electronic_search": {"HSE06": [{"eV_higher": 0.1}, {"eV_higher": 0.44}], "r²SCAN": [{"eV_higher": 0.09}]}, "electrons": {"HSE06": {"oxide_edges_nearest_the_defect_in_the_clean_stack_eV": {"valence": -3.91, "conduction": 1.77}, "those_edges_as_the_layer_of_defects_shifts_them_eV": {"valence": -4.2, "conduction": 1.49}, "peaks_that_it_adds_in_that_gap": [{"eV": -1.3, "state": "filled", "states_on_the_near_atoms": 0.9, "mostly_on": ["Hf180", "Hf204", "Hf185"]}, {"eV": 0.84, "state": "empty", "states_on_the_near_atoms": 0.8, "mostly_on": ["Hf180", "Hf185", "Hf204"]}], "bader_electrons_gained_by_the_electrode": 0.4, "bader_charges": {"Hf204": 2.61, "Hf180": 2.5, "Hf185": 2.52}, "their_changes_from_the_clean_stack": {"Hf204": -0.16, "Hf180": -0.27, "Hf185": -0.24}, "spin_on_the_near_atoms_muB": 0.89, "shift_of_the_oxide's_bands_eV_by_distance_from_that_interface": {"4 Å": -0.18, "8 Å": -0.29, "12 Å": -0.26, "15 Å": -0.18, "18 Å": -0.09}}, "LAK": {"oxide_edges_nearest_the_defect_in_the_clean_stack_eV": {"valence": -3.29, "conduction": 1.51}, "those_edges_as_the_layer_of_defects_shifts_them_eV": {"valence": -3.58, "conduction": 1.23}, "peaks_that_it_adds_in_that_gap": [{"eV": -1.23, "state": "filled", "states_on_the_near_atoms": 0.9, "mostly_on": ["Hf180", "Hf204", "Hf185"]}, {"eV": 0.45, "state": "empty", "states_on_the_near_atoms": 0.9, "mostly_on": ["Hf180", "Hf204", "Hf185"]}], "bader_electrons_gained_by_the_electrode": 0.42, "bader_charges": {"Hf204": 2.59, "Hf180": 2.5, "Hf185": 2.54}, "their_changes_from_the_clean_stack": {"Hf204": -0.18, "Hf180": -0.28, "Hf185": -0.24}, "spin_on_the_near_atoms_muB": 0.88, "shift_of_the_oxide's_bands_eV_by_distance_from_that_interface": {"4 Å": -0.19, "8 Å": -0.29, "12 Å": -0.26, "15 Å": -0.18, "18 Å": -0.09}}, "r²SCAN": {"oxide_edges_nearest_the_defect_in_the_clean_stack_eV": {"valence": -3.2, "conduction": 1.38}, "those_edges_as_the_layer_of_defects_shifts_them_eV": {"valence": -3.47, "conduction": 1.11}, "peaks_that_it_adds_in_that_gap": [{"eV": -1.06, "state": "filled", "states_on_the_near_atoms": 0.9, "mostly_on": ["Hf180", "Hf204", "Hf185"]}, {"eV": 0.49, "state": "empty", "states_on_the_near_atoms": 0.8, "mostly_on": ["Hf180", "Hf185", "Hf204"]}], "bader_electrons_gained_by_the_electrode": 0.39, "bader_charges": {"Hf204": 2.55, "Hf180": 2.46, "Hf185": 2.48}, "their_changes_from_the_clean_stack": {"Hf204": -0.18, "Hf180": -0.27, "Hf185": -0.24}, "spin_on_the_near_atoms_muB": 0.88, "shift_of_the_oxide's_bands_eV_by_distance_from_that_interface": {"4 Å": -0.18, "8 Å": -0.28, "12 Å": -0.25, "15 Å": -0.17, "18 Å": -0.09}}}, "run_times": ["search of the defect's forms with the learned potential PET-MAD, 3 runs (254 to 256 atoms): 121 to 330 s each on 16 vCPUs (AMD EPYC, Intel Xeon).", "relaxation with r²SCAN, 15 runs (255 to 256 atoms): 265 to 829 s each on 16 vCPUs (AMD EPYC, Intel Xeon).", "single point with r²SCAN, 8 runs (254 to 256 atoms): 250 to 1,757 s each on 32 vCPUs (AMD EPYC, Intel Xeon).", "relaxation with r²SCAN, 5 runs (254 atoms): 782 to 1,119 s each on 32 vCPUs (AMD EPYC, Intel Xeon).", "relaxations with a learned potential, and not DFT, 3 runs (254 to 256 atoms): 8 to 15 s each on one shared H100.", "single point with r²SCAN (254 atoms): 70 s on one H200.", "single point with HSE06, 6 runs (254 to 256 atoms): 213 to 272 s each on one H200.", "relaxation with HSE06, 6 runs (254 to 255 atoms): 37 to 111 s each on one H200.", "single point with LAK, 5 runs (254 to 256 atoms): 1,233 to 3,096 s each on 32 vCPUs (AMD EPYC, Intel Xeon).", "survey of an interstitial's places with the learned potential PET-MAD, 2 runs (256 atoms): 121 to 137 s each on 16 vCPUs (AMD EPYC, Intel Xeon).", "single point with PBEsol, 3 runs (255 to 256 atoms): 559 to 1,562 s each on 32 vCPUs (AMD EPYC, Intel Xeon)."]}